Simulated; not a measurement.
{"formula": "NH4AlBP2O8(OH)", "space_group": "P2_1/c", "property": "band gap under pressure", "method": {"name": "r²SCAN, from cells of slightly less and more volume with the shape and atoms relaxed, at 0 K", "program": "dft", "known_error": "In our tests of r²SCAN on nine mostly stiff crystals without moments, the gap's dE/d ln V was on average 1.0 eV from the measured one and its dE/dP 7 meV per GPa, though a soft crystal's error per GPa can be many times that."}, "notes": ["The remaining notes are on the crystal's structure and ground state.", "The gap in r²SCAN is typically 20 to 30% too narrow, by our tests."], "values": {"gap_slope_with_pressure_meV_per_GPa": 104, "gap_slope_with_log_volume_eV": -4.64, "least_direct_gap_slope_with_log_volume_eV": -4.64, "hydrostatic_bulk_modulus_GPa": 44.7}, "structure": {"cell": {"a": 9.318, "b": 8.312, "c": 9.464, "beta": 104.37}, "sites": [["N", "4e", 0.177, 0.0976, 0.0666], ["H", "4e", 0.1034, 0.1847, 0.0179], ["H", "4e", 0.1437, 0.0514, 0.1553], ["H", "4e", 0.1829, 0.0064, -0.0048], ["H", "4e", 0.2792, 0.148, 0.1061], ["H", "4e", 0.3863, 0.0711, 0.4967], ["Al", "4e", 0.2052, 0.6536, 0.9336], ["B", "4e", 0.3329, 0.0572, 0.6963], ["P", "4e", 0.0729, 0.5621, 0.204], ["P", "4e", 0.4139, 0.7391, 0.7261], ["O", "4e", 0.0779, 0.5138, 0.8053], ["O", "4e", 0.0805, 0.6553, 0.067], ["O", "4e", 0.1106, 0.6651, 0.3419], ["O", "4e", 0.1887, 0.079, 0.7273], ["O", "4e", 0.3048, 0.0378, 0.5356], ["O", "4e", 0.344, 0.6313, 0.8195], ["O", "4e", 0.3446, 0.7192, 0.565], ["O", "4e", 0.4121, 0.5818, 0.2732], ["O", "4e", 0.4163, 0.2041, 0.7411]], "relaxed_in": "r²SCAN", "starting_structure": "a measured one from the Crystallography Open Database"}, "ground_state": {"method": "r²SCAN", "program": "dft", "energy_above_hull_meV_per_atom": 0, "band_gap_eV": 6.1, "magnetic_order": "none"}, "notes_on_the_results": {"notes": ["With 2% less and more volume (steps of 0.02 in ln V), and the shape and atoms relaxed, the pressure changes by +0.94 and −0.85 GPa, which is a bulk modulus of 44.7 GPa. Each 1% of volume changes a by 0.19%, b by 0.70% and c by 0.22%, and the angles too.", "The r²SCAN gap changes by +91 meV when squeezed and by −94 meV when stretched, so dE/d ln V is −4.64 eV and dE/dP is 103.7 meV per GPa.", "The gap stays direct, so the least direct gap has nearly the same slope."]}, "run_times": {"this_property": ["r²SCAN relaxation in a fixed cell, 9 runs (76 atoms, 60 k-points): from 19 s (2 steps) to 1.7 min (7 steps) on 16 vCPUs, summing to 7.8 min.", "r²SCAN single point with band energies, 3 runs (76 atoms, 18 k-points, bands at 22 k-points): 13 to 21 s each on 16 vCPUs (AMD EPYC), summing to 49 s.", "Together these used 2.3 vCPU-hours."]}}